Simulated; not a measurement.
{"formula": "Bi3ZrNbO9", "space_group": "P2_1", "property": "band gap under pressure", "method": {"name": "r²SCAN, from cells of slightly less and more volume with the shape and atoms relaxed, at 0 K", "program": "dft", "known_error": "In our tests of r²SCAN on nine mostly stiff crystals without moments, the gap's dE/d ln V was on average 1.0 eV from the measured one and its dE/dP 7 meV per GPa, though a soft crystal's error per GPa can be many times that."}, "notes": ["The slopes leave out spin–orbit coupling, which can change them.", "The remaining notes are on the crystal's structure and ground state.", "With spin–orbit coupling a gap in r²SCAN is usually too narrow, so it needn't be nearer the real one than the gap without."], "caution": "Some of these results are doubtful; see the notes after them.", "values": {"gap_slope_with_pressure_meV_per_GPa": null, "gap_slope_with_log_volume_eV": null, "least_direct_gap_slope_with_log_volume_eV": null, "hydrostatic_bulk_modulus_GPa": 68.0}, "structure": {"cell": {"a": 5.5, "b": 5.569, "c": 13.308, "beta": 101.78}, "sites": [["Bi", "2a", 0.0132, 0, 0.095], ["Bi", "2a", 0.2584, 0.0152, 0.4969], ["Bi", "2a", 0.4248, 0.9689, 0.9002], ["Zr", "2a", 0.3341, 0.5731, 0.6727], ["Nb", "2a", 0.161, 0.5743, 0.3253], ["O", "2a", 0.0227, 0.5733, 0.1883], ["O", "2a", 0.0187, 0.8117, 0.6253], ["O", "2a", 0.0905, 0.2978, 0.6253], ["O", "2a", 0.2269, 0.7754, 0.9984], ["O", "2a", 0.2618, 0.2717, 1.0003], ["O", "2a", 0.3358, 0.6021, 0.8212], ["O", "2a", 0.338, 0.618, 0.5023], ["O", "2a", 0.3464, 0.89, 0.332], ["O", "2a", 0.467, 0.4039, 0.3306]], "relaxed_in": "r²SCAN", "starting_structure": "a guess, made by putting other elements into another crystal's structure, and relaxing or resizing it with learned potentials"}, "ground_state": {"method": "r²SCAN", "program": "dft", "energy_above_hull_meV_per_atom": 5, "band_gap_eV": 3.31, "band_gap_with_spin_orbit_eV": 2.86, "magnetic_order": "none"}, "notes_on_the_results": {"notes": ["With 2% less and more volume (steps of 0.02 in ln V), and the shape and atoms relaxed, the pressure changes by +1.47 and −1.25 GPa, which is a bulk modulus of 68.0 GPa. Each 1% of volume changes a by 0.25%, b by 0.33% and c by 0.41%, and the angles too.", "The r²SCAN gap changes by +19 meV when squeezed and by −2 meV when stretched. Those make no single slope. The squeezed side alone gives a dE/d ln V of −0.95 eV and the stretched side −0.11, and neither counts as a result.", "The least direct gap changes by +31 meV when squeezed and by −21 meV when stretched. Those make no single slope. The squeezed side alone gives a dE/d ln V of −1.57 eV and the stretched side −1.05, and neither counts as a result.", "The remaining notes are on the crystal's structure and ground state.", "Without spin–orbit coupling, a wide gap in r²SCAN of an oxide of Bi is typically within about 10% of the measured edge of absorption."]}, "run_times": {"this_property": ["r²SCAN relaxation in a fixed cell, 9 runs (28 atoms, 112 k-points): from 57 s (5 steps) to 3.6 min (7 steps) on 16 vCPUs, summing to 22 min.", "r²SCAN single point with band energies, 3 runs (28 atoms): from 12 s (30 k-points, bands at 41 k-points) to 51 s (24 k-points, bands at 65 k-points) on 16 vCPUs, summing to 83 s.", "Together these used 6.2 vCPU-hours."]}}